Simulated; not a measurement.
{"formula": "Ca8ZnSn2", "space_group": "C2/m", "property": "plasma frequency and Fermi velocity", "method": {"name": "r²SCAN", "program": "The DFT code and BoltzTraP2 26.3.1", "known_error": "In our tests on 28 metals, its plasma frequencies missed the measured ones by 13% in the median and were mostly too high, most of all in the magnets Fe and FeSn, at 1.7 and 2.6 times the measured."}, "notes": ["BoltzTraP2 interpolated the bands from 1332 irreducible k-points. The sums over the Fermi surface are at 300 K, without spin–orbit coupling. The plasma frequency is Drude's, unscreened. All electrons are taken to have one mean free path λ, which isn't calculated. Correlations that make electrons heavier are left out.", "These are the figures of the magnetic order that is given, and can change much with that order.", "The remaining notes are on the crystal's structure and ground state.", "r²SCAN can give a metal moments that are too large, or that the real one lacks, and can choose the wrong order."], "caution": "The crystal's structure or ground state is in some doubt; see the notes after the results.", "structure": {"cell": {"a": 19.348, "b": 5.286, "c": 7.322, "beta": 106.78}, "sites": [["Ca", "4i", 0.0942, 0, 0.4378], ["Ca", "4i", 0.1559, 0, 0.9535], ["Ca", "4i", 0.2927, 0, 0.7035], ["Ca", "4i", 0.4728, 0, 0.2099], ["Zn", "2a", 0, 0, 0], ["Sn", "4i", 0.3124, 0, 0.2864]], "relaxed_in": "r²SCAN", "starting_structure": "a calculated one from the Alexandria database"}, "values": {"plasma_frequency_eV": 1.89, "rms_fermi_velocity_1e5_m_per_s": 3.26, "resistivity_times_mean_free_path_1e-16_ohm_m2": 49.6, "lowest_plasma_frequency_eV": 1.53, "highest_plasma_frequency_eV": 2.35, "resistivity_times_mean_free_path_along_best_axis_1e-16_ohm_m2": 35.0, "resistivity_times_mean_free_path_along_worst_axis_1e-16_ohm_m2": 69.1, "spin_polarisation_of_current_percent": 20}, "ground_state": {"method": "r²SCAN", "program": "dft", "energy_above_hull_meV_per_atom": 42, "magnetic_order": "ferromagnetic", "kind_of_order_is_decided_in_this_method": false}, "notes_on_the_results": {"notes": ["The plasma frequency is 2.35 eV at 5° from c, 1.70 along b and 1.53 at 5° from the normal to the bc plane, with a root mean square of 1.89.", "The resistivity times λ is 35.0 × 10⁻¹⁶ Ω m² at 7° from c, 57.4 along b and 69.1 at 7° from the normal to the bc plane, with a harmonic mean of 49.6.", "The mean plasma frequency is 1.47 eV for the majority spin and 1.19 eV for the minority spin, which add in squares. In these sums the two spins have 0.29 and 0.13 states per eV and atom, with root-mean-square velocities of 3.03 and 3.71 × 10⁵ m/s. With one relaxation time, the current's spin polarisation is 20%, in favour of the majority spin.", "The remaining notes are on the crystal's structure and ground state.", "The magnetic order is undecided, since the lowest states are too close to rank with confidence."]}, "run_times": {"this_property": ["r²SCAN single point with band energies, 8 runs (11 atoms, 288 k-points, spin-polarised): from 48 s (bands at 176 k-points) to 98 s (bands at 432 k-points) on 16 vCPUs (AMD EPYC), summing to 9.6 min.", "BoltzTraP2, band interpolation and Boltzmann transport, 4 runs (11 atoms, 11 bands): from 3 s (176 irreducible k-points) to 10 s (1,332 irreducible k-points) on 4 vCPUs (AMD EPYC), summing to 21 s.", "Together these used 2.6 vCPU-hours."]}}